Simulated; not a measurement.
{"film": "amorphous MgSiO₃", "gas": "H₂O", "bond": "Mg–O", "reaction": "Mg–O + H₂O → Mg–OH + H–O", "method": "Plane-wave PAW DFT in VASP 6.6.1, at Γ, in fixed periodic cells with one molecule and no spin. The learned potential PET-MAD, with D3(BJ), proposed paths from each bond's roomiest sides, chose the bonds that DFT repeats, and chose the optimiser's steps. r²SCAN+rVV10 converged every minimum and saddle on its own forces at 400 eV, and relaxed down both sides of each saddle. Vibrations, and the energies that an outcome or a doubt quotes, are also at those settings. The other energies are single points at those structures, at 600 eV and with harder PAW datasets for most non-metals, in r²SCAN+rVV10, r²SCAN, rev-vdW-DF2 and PBE0-D3(BJ), of which the last three may prefer other structures. The top and the products were also tried as a triplet and with opposed spins, in r²SCAN+rVV10.", "cells": "The film is modelled by 5 periodic cells, with no surface, which were chosen from 8 for a low energy and a wide gap. They were quenched from the melt, with springs to keep hot anions from pairing: 5 by the learned potential NEP89, under 1 GPa, at a median of about 9 K/ps. The learned potential PET-MAD-S 1.6 then annealed each briefly and kept whichever of 210 or more local disturbances lowered it, and r²SCAN+rVV10 relaxed it to zero stress. This record uses 3 of them, with their atoms relaxed again in VASP.", "atoms_in_a_cell": {"Mg": 22, "O": 66, "Si": 22}, "check_against_measurements": "These reactions missed our check against the literature, which is thin, and covers only H₂O and H₂ at Si–O, Ge–O, Si–Si and Si–N. With zero-point energies, r²SCAN+rVV10's lowest energies of reaction were 0.5 to 1.6 eV under four measured enthalpies, in silica, a sodium silicate and amorphous silicon, with one sign right. That mean error of 1.1 eV, or 530% of their size, misses both our first mark of 35% and the looser 0.3 eV that replaced it. Looking afterwards, we found each measured value between our lowest and typical ones, so these quickly made cells' most strained bonds are probably weaker than those that such measurements see. Only two of three measured orders were right, as H₂ came out harder to free from silicon than from its nitride. Two barriers met their mark of 25% on average, which says little: H₂'s release from silicon was 36% too high, and SiO₂'s typical barrier for H₂O matched a value that a model only extrapolates from the growth of cracks.", "known_errors": "In 14 such reactions of small molecules, all four functionals put the top too low against CCSD(T), by 0.16 to 0.23 eV on average (12 to 18%). So their agreement doesn't bound the error, and a rate may be 10³ to 10⁴ times too high at 25 °C, though tunnelling would raise the true one. Their energies of reaction were 0.03 to 0.05 eV off (4 to 8%). At 26 bonds in films, none of them a sulphide or selenide, our second DFT code agreed in r²SCAN+rVV10 to about 0.01 eV (1 to 2%). So did a 2×2×2 mesh, but for In₂O₃ and silicon's Si–Si, where it was 0.05 to 0.08 eV higher (3 to 13%). The search can miss the molecule's lowest pose near a bond, which leaves a barrier too low. The rest is by the learned potential. In a cell twice as wide, tops moved by 0.05 eV on average (3%) and products by 0.08 eV (13%), mostly down. The choice of random bonds leaves a typical value unsure by about 0.2 eV (11% of a top, and 27% of an energy of reaction), and a lowest value depends on these cells' few most strained bonds. The search is less sure in a film with a metal. In three of six such cases, twice the effort found a top or products 0.3 to 0.4 eV lower (about half the lowest values' mean size). It moved medians by up to 0.4 eV (45% of their mean size) for H₂O, and by up to 1.9 eV (160%) for HBr in Al₂O₃, so a large molecule's typical values in a dense film mean little.", "definitions": "The molecule H–Y splits across one of the film's bonds M–X, to give M–Y and X–H. Here M is Mg, X is O, and Y is the molecule's O. At a metal, Y usually ends among several cations, of which M is only one and needn't be the nearest, so a film's different bonds can give much the same products. Energies over the free gas include the strain of making room in a cell of fixed volume, which a surface would spare, and which can outweigh the bonds' own energies in a dense film or for a large molecule. The molecule reacts alone, inside the film. A second molecule, a surface, a charge or a radical can lower the barrier greatly. Other reactions, as where H goes to an atom that isn't bonded to M, weren't searched, and may be easier or end lower. These products too may lie lower once they have moved further apart. The top is the path's highest saddle, and the barrier counts from the lowest minimum found before it, which is usually the intact molecule near the bond or bound to M. Its way through the film to that minimum isn't included, and may be the slower step. The potential also proposed other forms of the molecule and of the products near the path's two ends, and the ways between those and the path weren't followed. The energy of reaction is that of the products' lowest form found. Where the film relaxed lower once the gas was taken away, energies count from that. Rates are for one bond, by harmonic transition-state theory, with no tunnelling or back reaction. Only the molecule, M, X and X's own H vibrate, none more softly than 60 cm⁻¹. A prefactor goes with the barrier as given, and so holds the zero-point term. The rate at 1 bar is the rate once there times the chance that a molecule is there, in equilibrium with an ideal gas, and free energies have each gas at 1 bar. The film needn't last at these temperatures.", "search": "The cells have 313 such bonds. The potential searched 24 at random, and 24 more whose tops or products were their cell's lowest in a quicker look at the rest. At the random ones it found a saddle at 12, products that didn't last at 5, other bonds reacting too or instead at 3, the molecule falling apart once it was put there at 2 and no path at 2. Those counts aren't DFT's. At each bond with a barrier the potential then tried eight more poses of the intact molecule, and any in which the film had moved far or settled was passed over. DFT relaxed the lowest if it looked likely to add at least 0.08 eV and a tenth to the barrier, beyond any lasting change of the film at the path's start. ", "summary_eV": {"the lowest top over the free gas": {"r²SCAN+rVV10": -0.87, "r²SCAN": -0.63, "rev-vdW-DF2": -0.82, "PBE0-D3(BJ)": -0.75, "note": "Of the 5 bonds studied, the molecule falls apart from a start with the bond already open at 1 and gives products that would hardly last at 1. The lowest start from which it falls apart lies about 0.6 eV over the free gas, in r²SCAN+rVV10. M and X stay bonded."}, "the barrier at the bond with the lowest top": {"r²SCAN+rVV10": 0.58, "r²SCAN": 0.6, "rev-vdW-DF2": 0.5, "PBE0-D3(BJ)": 0.61, "note": "Of the 5 bonds studied, the molecule falls apart from a start with the bond already open at 1 and gives products that would hardly last at 1. M and X stay bonded."}, "the lowest energy of reaction": {"r²SCAN+rVV10": -1.14, "r²SCAN": -0.93, "rev-vdW-DF2": -0.83, "PBE0-D3(BJ)": -1.13, "note": "M and X stay bonded."}, "a typical top over the free gas": {"r²SCAN+rVV10": 0.64, "r²SCAN": 0.9, "rev-vdW-DF2": 0.75, "PBE0-D3(BJ)": 0.77, "note": "It's over 2 bonds. The potential found a path of this reaction's own at only 14 of 24 random bonds. Of the 3 typical bonds studied, the molecule falls apart from a start with the bond already open at 1. M and X stay bonded at 1 of them. A doubt at one of them: With the final settings the products lie 0.01 eV under the top, so they would hardly last, and this top doesn't count as the lowest."}, "a typical barrier": {"note": "None is given at a metal, where it would mostly measure dragging a bound molecule from another cation to a crowded bond."}, "a typical energy of reaction": {"r²SCAN+rVV10": 0.45, "r²SCAN": 0.7, "rev-vdW-DF2": 0.64, "PBE0-D3(BJ)": 0.54, "note": "It's over 3 bonds. The potential found a path of this reaction's own at only 14 of 24 random bonds. M and X stay bonded at 1 of them. A doubt at one of them: With the final settings the products lie 0.01 eV under the top, so they would hardly last, and this top doesn't count as the lowest."}}, "methods_agree_on": {"the sign of the lowest energy of reaction": true, "the sign of a typical energy of reaction": true, "the order of the bonds' tops": true, "the order of their energies of reaction": false}, "bonds": [{"cell": 1, "atoms_M_and_X": [2, 26], "chosen_for": "being typical", "outcome": "With the bond already open, the molecule falls apart. It was let go from a structure that the potential had relaxed with the molecule held together, which is no minimum, and which r²SCAN+rVV10 at 400 eV puts about 0.6 eV over the free gas. ", "over_the_free_gas_and_the_bare_film_eV": {"products": {"r²SCAN+rVV10": 0.24, "r²SCAN": 0.47, "rev-vdW-DF2": 0.61, "PBE0-D3(BJ)": 0.27}}, "r²SCAN+rVV10": {"zero-point_energies_to_add_eV": {"products": 0.11}, "bare_film": {"angles_at_X_from_M_degrees": [79, 113, 126], "distances_Å": {"M–X": 2.35}, "Bader_charges": {"M": 1.7, "X": -1.65}, "gap_at_Γ_eV": {"r²SCAN+rVV10": 4.46, "PBE0-D3(BJ)": 6.43}}, "products": {"distances_Å": {"M–X": 3.08, "M–Y": 2.11, "Y–H": 1.36, "X–H": 1.07}, "Bader_charges": {"M": 1.69, "X": -1.53, "Y": -1.39, "H": 0.63}, "Y's_neighbours_Å": "H 0.97, Mg 2.03, Mg 2.11", "other_bonds_changed": {"made": {"Mg–O": 3, "Mg–O(Y)": 1}, "parted": {"Mg–O(X)": 1, "Mg–O": 2}}, "gap_at_Γ_eV": {"r²SCAN+rVV10": 4.35, "PBE0-D3(BJ)": 6.31}}, "rates": {"25 °C": {"free_energy_of_reaction_eV": 0.82}, "400 °C": {"free_energy_of_reaction_eV": 1.48}, "900 °C": {"free_energy_of_reaction_eV": 2.34}}}}, {"cell": 1, "atoms_M_and_X": [19, 36], "chosen_for": "a low top and low products", "outcome": "The path has one saddle. With the rest of the film held, the reacting atoms have no unstable vibration at the top, so their softest stands in for it, and any rate is rougher. The products' lowest form is 0.36 eV under the path's own end. M and X stay bonded in the products.", "over_the_free_gas_and_the_bare_film_eV": {"before the top": {"r²SCAN+rVV10": -1.58, "r²SCAN": -1.35, "rev-vdW-DF2": -1.37, "PBE0-D3(BJ)": -1.5}, "top": {"r²SCAN+rVV10": -0.76, "r²SCAN": -0.54, "rev-vdW-DF2": -0.45, "PBE0-D3(BJ)": -0.72}, "products": {"r²SCAN+rVV10": -1.14, "r²SCAN": -0.93, "rev-vdW-DF2": -0.83, "PBE0-D3(BJ)": -1.13}}, "barrier_eV": {"r²SCAN+rVV10": 0.83, "r²SCAN": 0.81, "rev-vdW-DF2": 0.92, "PBE0-D3(BJ)": 0.78}, "r²SCAN+rVV10": {"zero-point_energies_to_add_eV": {"before the top": 0.08, "top": 0.06, "products": 0.12}, "bare_film": {"M's_neighbours_Å": "O 1.93, O 1.97, O 2.00, O 2.20", "X's_neighbours_Å": "Si 1.64, Mg 1.97, Mg 2.14", "angles_at_X_from_M_degrees": [91, 141], "distances_Å": {"M–X": 1.97}, "Bader_charges": {"M": 1.7, "X": -1.64}, "gap_at_Γ_eV": {"r²SCAN+rVV10": 4.46, "PBE0-D3(BJ)": 6.43}}, "before the top": {"distances_Å": {"M–X": 1.94, "M–Y": 2.1, "Y–H": 0.98, "X–H": 2.59}, "Bader_charges": {"M": 1.69, "X": -1.63, "Y": -1.4, "H": 0.65}, "Y's_neighbours_Å": "H 0.98, H 1.09, Mg 2.10, Mg 2.23", "other_bonds_changed": {"made": {"Mg–O": 2, "Mg–O(Y)": 1}, "parted": {"Mg(M)–O": 1}}, "gap_at_Γ_eV": {"r²SCAN+rVV10": 4.68, "PBE0-D3(BJ)": 6.63}}, "top": {"distances_Å": {"M–X": 2.02, "M–Y": 2.04, "Y–H": 1.45, "X–H": 1.09}, "Bader_charges": {"M": 1.69, "X": -1.54, "Y": -1.42, "H": 0.64}, "other_bonds_changed": {"made": {"Mg–O": 3, "Mg–O(Y)": 1}, "parted": {"Mg–O(X)": 1, "Mg(M)–O": 1}}, "gap_at_Γ_eV": {"r²SCAN+rVV10": 4.74, "PBE0-D3(BJ)": 6.69}}, "products": {"distances_Å": {"M–X": 2.06, "M–Y": 1.9, "Y–H": 4.03, "X–H": 0.97}, "Bader_charges": {"M": 1.68, "X": -1.5, "Y": -1.46, "H": 0.67}, "Y's_neighbours_Å": "H 0.97, Mg 1.90, Mg 1.96", "other_bonds_changed": {"made": {"Mg–O": 3, "Mg–O(Y)": 1}, "parted": {"Mg–O(X)": 1, "Mg(M)–O": 1}}, "gap_at_Γ_eV": {"r²SCAN+rVV10": 4.68, "PBE0-D3(BJ)": 6.66}}, "rates": {"25 °C": {"log10_prefactor_per_s": 12.9, "log10_rate_once_there_per_s": -1.1, "log10_rate_at_1_bar_per_s": -1.1, "its_range_over_the_methods": [-2.6, -0.3], "free_energy_of_reaction_eV": -0.58}, "400 °C": {"log10_prefactor_per_s": 12.8, "log10_rate_once_there_per_s": 6.6, "log10_rate_at_1_bar_per_s": 6.6, "its_range_over_the_methods": [5.9, 7.0], "free_energy_of_reaction_eV": 0.03}, "900 °C": {"log10_prefactor_per_s": 12.8, "log10_rate_once_there_per_s": 9.3, "log10_rate_at_1_bar_per_s": 7.4, "its_range_over_the_methods": [6.1, 7.4], "free_energy_of_reaction_eV": 0.8}}}, "doubts": ["Some of these results are doubtful; see the notes after them."], "notes_on_the_results": {"doubts": ["The path's own end is only 0.00 eV under its top, so the way on to the products' lowest form may pass higher."]}}, {"cell": 2, "atoms_M_and_X": [4, 56], "chosen_for": "a low top", "outcome": "The path has one saddle. The molecule rests on another atom than M, and the barrier includes its move from there, where it may split more easily. M and X stay bonded in the products.", "over_the_free_gas_and_the_bare_film_eV": {"before the top": {"r²SCAN+rVV10": -1.45, "r²SCAN": -1.23, "rev-vdW-DF2": -1.32, "PBE0-D3(BJ)": -1.36}, "top": {"r²SCAN+rVV10": -0.87, "r²SCAN": -0.63, "rev-vdW-DF2": -0.82, "PBE0-D3(BJ)": -0.75}, "products": {"r²SCAN+rVV10": -0.95, "r²SCAN": -0.71, "rev-vdW-DF2": -0.93, "PBE0-D3(BJ)": -0.83}}, "barrier_eV": {"r²SCAN+rVV10": 0.58, "r²SCAN": 0.6, "rev-vdW-DF2": 0.5, "PBE0-D3(BJ)": 0.61}, "r²SCAN+rVV10": {"zero-point_energies_to_add_eV": {"before the top": 0.13, "top": 0.08, "products": 0.09}, "top's_imaginary_wavenumber_with_the_rest_of_the_film_held_per_cm": 215, "bare_film": {"M's_neighbours_Å": "O 1.91, O 2.05, O 2.13, O 2.21, O 2.24", "X's_neighbours_Å": "Si 1.62, Mg 1.91, Mg 2.13", "angles_at_X_from_M_degrees": [88, 170], "distances_Å": {"M–X": 1.91}, "Bader_charges": {"M": 1.72, "X": -1.64}, "gap_at_Γ_eV": {"r²SCAN+rVV10": 4.24, "PBE0-D3(BJ)": 6.18}}, "before the top": {"distances_Å": {"M–X": 1.9, "M–Y": 3.27, "Y–H": 1.0, "X–H": 2.47}, "Bader_charges": {"M": 1.72, "X": -1.63, "Y": -1.36, "H": 0.66}, "Y's_neighbours_Å": "H 0.98, H 1.00, Mg 2.04", "other_bonds_changed": {"made": {"Mg–O(Y)": 1}}, "gap_at_Γ_eV": {"r²SCAN+rVV10": 4.43, "PBE0-D3(BJ)": 6.38}}, "top": {"distances_Å": {"M–X": 2.21, "M–Y": 2.04, "Y–H": 1.87, "X–H": 0.98}, "Bader_charges": {"M": 1.72, "X": -1.53, "Y": -1.43, "H": 0.66}, "other_bonds_changed": {"made": {"Mg–O(Y)": 1}, "parted": {"Mg–O": 1}}, "gap_at_Γ_eV": {"r²SCAN+rVV10": 4.44, "PBE0-D3(BJ)": 6.38}}, "products": {"distances_Å": {"M–X": 2.15, "M–Y": 2.0, "Y–H": 2.83, "X–H": 0.98}, "Bader_charges": {"M": 1.72, "X": -1.54, "Y": -1.43, "H": 0.67}, "Y's_neighbours_Å": "H 0.96, Mg 1.98, Mg 2.00", "other_bonds_changed": {"made": {"Mg–O(Y)": 1}, "parted": {"Mg(M)–O": 1, "Mg–O": 1}}, "gap_at_Γ_eV": {"r²SCAN+rVV10": 4.48, "PBE0-D3(BJ)": 6.42}}, "atoms_about_M_at_the_top_Å": "Mg(M) 0.00 0.00 0.00; O(Y) 1.26 0.52 -1.52; O 0.05 -1.93 -0.71; O 0.09 -1.26 1.66; O -2.11 -0.25 0.23; O(X) 2.02 0.42 0.77; H(H) 1.89 1.15 0.12; H 1.05 1.07 -2.28; Si 0.24 -2.61 0.81; O -1.05 1.15 2.27; Mg 1.67 -0.78 2.56; O 0.59 3.02 0.72; Mg 2.79 -0.76 -1.85; O -0.04 -1.42 -3.26; Si 3.71 0.24 0.88; O 1.26 0.76 3.58; O 3.97 -1.06 -0.15; O 3.71 -0.26 2.44; O 4.33 1.52 0.25", "rates": {"25 °C": {"log10_prefactor_per_s": 13.5, "log10_rate_once_there_per_s": 3.7, "log10_rate_at_1_bar_per_s": 3.7, "its_range_over_the_methods": [3.1, 5.0], "free_energy_of_reaction_eV": -0.42}, "400 °C": {"log10_prefactor_per_s": 13.3, "log10_rate_once_there_per_s": 9.0, "log10_rate_at_1_bar_per_s": 9.0, "its_range_over_the_methods": [8.7, 9.5], "free_energy_of_reaction_eV": 0.18}, "900 °C": {"log10_prefactor_per_s": 13.3, "log10_rate_once_there_per_s": 10.8, "log10_rate_at_1_bar_per_s": 8.5, "its_range_over_the_methods": [7.5, 8.5], "free_energy_of_reaction_eV": 0.93}}}}, {"cell": 2, "atoms_M_and_X": [4, 75], "chosen_for": "being typical", "outcome": "The path has one saddle. The barrier counts from another minimum of the molecule's, which lies 0.22 eV under the path's start. That minimum was found close by in another search, which may not be among these runs. The molecule rests on another atom than M, and the barrier includes its move from there, where it may split more easily. In the settled film from which these energies count, M and X have parted with no gas.", "over_the_free_gas_and_the_bare_film_eV": {"top": {"r²SCAN+rVV10": 0.86, "r²SCAN": 1.13, "rev-vdW-DF2": 0.87, "PBE0-D3(BJ)": 1.06}, "products": {"r²SCAN+rVV10": 0.7, "r²SCAN": 0.95, "rev-vdW-DF2": 0.69, "PBE0-D3(BJ)": 0.87}}, "r²SCAN+rVV10": {"zero-point_energies_to_add_eV": {"before the top": 0.13, "top": 0.07, "products": 0.1}, "top's_imaginary_wavenumber_with_the_rest_of_the_film_held_per_cm": 270, "film_relaxed_lower_by_eV": 0.31, "bare_film": {"M's_neighbours_Å": "O 1.97, O 2.02, O 2.09, O 2.16, O 2.34", "X's_neighbours_Å": "Si 1.64, Si 1.65", "angles_at_X_from_M_degrees": [77, 149], "distances_Å": {"M–X": 3.04}, "Bader_charges": {"M": 1.72, "X": -1.64}, "gap_at_Γ_eV": {"r²SCAN+rVV10": 3.97, "PBE0-D3(BJ)": 5.9}}, "before the top": {"distances_Å": {"M–X": 2.14, "M–Y": 3.27, "Y–H": 1.0, "X–H": 5.32}, "Bader_charges": {"M": 1.72, "X": -1.65, "Y": -1.36, "H": 0.66}, "Y's_neighbours_Å": "H 0.98, H 1.00, Mg 2.04", "other_bonds_changed": {"made": {"Mg–O(Y)": 1}}, "gap_at_Γ_eV": {"r²SCAN+rVV10": 4.43, "PBE0-D3(BJ)": 6.38}}, "top": {"distances_Å": {"M–X": 3.11, "M–Y": 2.0, "Y–H": 2.4, "X–H": 0.99}, "Bader_charges": {"M": 1.7, "X": -1.51, "Y": -1.4, "H": 0.66}, "other_bonds_changed": {"made": {"Mg(M)–O": 1, "Mg–O": 4, "Mg–O(Y)": 1}, "parted": {"Mg(M)–O": 1, "Mg–O": 3}}, "gap_at_Γ_eV": {"r²SCAN+rVV10": 4.22, "PBE0-D3(BJ)": 6.14}}, "products": {"distances_Å": {"M–X": 2.95, "M–Y": 1.97, "Y–H": 3.2, "X–H": 1.0}, "Bader_charges": {"M": 1.71, "X": -1.54, "Y": -1.44, "H": 0.68}, "Y's_neighbours_Å": "H 0.96, Mg 1.97, Mg 2.00", "other_bonds_changed": {"made": {"Mg(M)–O": 1, "Mg–O": 3, "Mg–O(Y)": 1}, "parted": {"Mg(M)–O": 1, "Mg–O": 2}}, "gap_at_Γ_eV": {"r²SCAN+rVV10": 4.18, "PBE0-D3(BJ)": 6.1}}, "rates": {"25 °C": {"log10_prefactor_per_s": 13.7, "its_range_over_the_methods": [-23.1, -15.9], "free_energy_of_reaction_eV": 1.25}, "400 °C": {"log10_prefactor_per_s": 13.5, "its_range_over_the_methods": [-3.9, -2.0], "free_energy_of_reaction_eV": 1.87}, "900 °C": {"log10_prefactor_per_s": 13.5, "log10_rate_at_1_bar_per_s": 1.2, "its_range_over_the_methods": [0.1, 1.2], "free_energy_of_reaction_eV": 2.66}}}}, {"cell": 3, "atoms_M_and_X": [5, 41], "chosen_for": "being typical", "outcome": "The path has one saddle. The molecule rests on another atom than M, and the barrier includes its move from there, where it may split more easily. With the rest of the film held, the reacting atoms have no unstable vibration at the top, so their softest stands in for it, and any rate is rougher. M and X stay bonded in the products.", "over_the_free_gas_and_the_bare_film_eV": {"before the top": {"r²SCAN+rVV10": -0.45, "r²SCAN": -0.21, "rev-vdW-DF2": -0.24, "PBE0-D3(BJ)": -0.33}, "top": {"r²SCAN+rVV10": 0.43, "r²SCAN": 0.67, "rev-vdW-DF2": 0.64, "PBE0-D3(BJ)": 0.49}, "products": {"r²SCAN+rVV10": 0.42, "r²SCAN": 0.67, "rev-vdW-DF2": 0.62, "PBE0-D3(BJ)": 0.49}}, "barrier_eV": {"r²SCAN+rVV10": 0.88, "r²SCAN": 0.88, "rev-vdW-DF2": 0.88, "PBE0-D3(BJ)": 0.83}, "r²SCAN+rVV10": {"zero-point_energies_to_add_eV": {"before the top": 0.14, "top": 0.11, "products": 0.13}, "bare_film": {"X's_neighbours_Å": "Si 1.61, Mg 1.99, Mg 2.12", "angles_at_X_from_M_degrees": [121, 145], "distances_Å": {"M–X": 1.99}, "Bader_charges": {"M": 1.71, "X": -1.63}, "gap_at_Γ_eV": {"r²SCAN+rVV10": 4.24, "PBE0-D3(BJ)": 6.2}}, "before the top": {"distances_Å": {"M–X": 2.05, "M–Y": 3.42, "Y–H": 0.99, "X–H": 1.8}, "Bader_charges": {"M": 1.71, "X": -1.62, "Y": -1.35, "H": 0.66}, "Y's_neighbours_Å": "H 0.97, H 0.99, Mg 2.21", "other_bonds_changed": {"made": {"Mg–O(Y)": 1}}, "gap_at_Γ_eV": {"r²SCAN+rVV10": 4.26, "PBE0-D3(BJ)": 6.22}}, "top": {"distances_Å": {"M–X": 2.46, "M–Y": 2.05, "Y–H": 1.74, "X–H": 1.0}, "Bader_charges": {"M": 1.71, "X": -1.52, "Y": -1.42, "H": 0.66}, "other_bonds_changed": {"made": {"Mg–O(Y)": 1, "O–Si": 1}, "parted": {"Mg(M)–O": 1, "Mg–O": 1}}, "gap_at_Γ_eV": {"r²SCAN+rVV10": 4.25, "PBE0-D3(BJ)": 6.21}}, "products": {"distances_Å": {"M–X": 2.43, "M–Y": 2.03, "Y–H": 2.03, "X–H": 0.98}, "Bader_charges": {"M": 1.71, "X": -1.51, "Y": -1.42, "H": 0.65}, "Y's_neighbours_Å": "H 0.96, Mg 2.03, Mg 2.19", "other_bonds_changed": {"made": {"Mg–O(Y)": 1, "O–Si": 1}, "parted": {"Mg(M)–O": 1}}, "gap_at_Γ_eV": {"r²SCAN+rVV10": 4.24, "PBE0-D3(BJ)": 6.2}}, "atoms_about_M_at_the_top_Å": "Mg(M) 0.00 0.00 0.00; O 0.00 1.82 0.88; O 0.71 -1.40 1.28; O(Y) 1.65 -0.40 -1.15; O -1.83 -1.06 0.18; H(H) 0.26 -1.07 -1.94; H 2.23 -0.87 -0.53; O(X) -0.39 -0.46 -2.38; O -0.29 -2.83 -0.74; Si 0.76 -2.83 0.52; Si -1.89 -2.40 -0.73; Si 0.54 0.11 -3.66; O 1.61 1.25 -3.36; O 3.97 -0.49 -0.16; O -2.59 -2.16 -2.16; O -2.77 0.82 -2.87; Mg 3.26 0.63 -2.36; Mg -2.02 -0.88 -3.56; O 1.15 -1.32 -4.18; O -0.64 0.60 -4.64", "rates": {"25 °C": {"log10_prefactor_per_s": 13.2, "log10_rate_once_there_per_s": -1.7, "log10_rate_at_1_bar_per_s": -4.0, "its_range_over_the_methods": [-8.1, -4.0], "free_energy_of_reaction_eV": 1.01}, "400 °C": {"log10_prefactor_per_s": 13.1, "log10_rate_once_there_per_s": 6.5, "log10_rate_at_1_bar_per_s": 0.7, "its_range_over_the_methods": [-1.1, 0.7], "free_energy_of_reaction_eV": 1.64}, "900 °C": {"log10_prefactor_per_s": 13.1, "log10_rate_once_there_per_s": 9.3, "log10_rate_at_1_bar_per_s": 2.5, "its_range_over_the_methods": [1.5, 2.5], "free_energy_of_reaction_eV": 2.43}}}, "doubts": ["Some of these results are doubtful; see the notes after them."], "notes_on_the_results": {"doubts": ["With the final settings the products lie 0.01 eV under the top, so they would hardly last, and this top doesn't count as the lowest."]}}], "run_times": ["r²SCAN+rVV10 relaxation of the film alone, in VASP, 3 runs (110 atoms): 172 to 231 s each on 16 vCPUs (AMD EPYC).", "a search for the reaction's paths with the learned potential PET-MAD and D3(BJ), 3 runs (113 atoms): 9,158 to 15,427 s each on 8 vCPUs (AMD EPYC).", "r²SCAN+rVV10 search for the saddle and its two sides, in VASP, with the learned potential PET-MAD choosing the steps, 5 runs (113 atoms): 451 to 2,263 s each on 16 vCPUs (AMD EPYC, Intel Xeon).", "r²SCAN+rVV10 relaxation of the products, in VASP, with the learned potential PET-MAD choosing the steps, 5 runs (113 atoms): 174 to 534 s each on 16 vCPUs (AMD EPYC, Intel Xeon).", "r²SCAN+rVV10 relaxation of the film once the gas is taken out, in VASP, with the learned potential PET-MAD choosing the steps, 5 runs (110 atoms): 284 to 736 s each on 16 vCPUs (AMD EPYC, Intel Xeon).", "a search for the molecule's other poses with the learned potential PET-MAD and D3(BJ), 4 runs (113 atoms): 129 to 190 s each on 4 vCPUs (AMD EPYC, Intel Xeon).", "single points in r²SCAN+rVV10, then rev-vdW-DF2, then r²SCAN, then PBE0-D3(BJ), in VASP, 17 runs (3 to 113 atoms): 158 to 1,595 s each on 16 vCPUs (AMD EPYC, Intel Xeon).", "r²SCAN+rVV10 vibrations of the reacting atoms, by finite differences, in VASP, 18 runs (110 to 113 atoms): 572 to 2,974 s each on 16 vCPUs (AMD EPYC, Intel Xeon).", "r²SCAN+rVV10 single points with no spin, opposed spins and as a triplet, in VASP, 9 runs (113 atoms): 521 to 2,524 s each on 16 vCPUs (AMD EPYC, Intel Xeon).", "r²SCAN+rVV10 relaxation and vibrations of the free gas, in VASP (3 atoms): 507 s on 16 vCPUs (Intel Xeon)."]}